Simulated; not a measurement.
{"formula": "CaCuPu2O8", "space_group": "Cmmm", "property": "relaxed structure and formation energy", "method": {"name": "r²SCAN+U (U = 1 eV on Pu)", "program": "dft", "known_error": "On 18 oxides and halides of Np and Pu in our tests, each left out of the fit of its elements' energies, it missed measured formation enthalpies by 0.04 eV per atom on average, but, partly against estimated enthalpies, it put some halides 0.05 to 0.27 too low."}, "notes": ["A learned potential took the relaxation's first steps, and DFT finished it. No distortion of lower symmetry was looked for, except any that an order of spins or orbitals brings, so the crystal may be unstable against one.", "The values with spin–orbit coupling rest on a further run, with no atom moved and the spins started along c. All the others leave it out.", "The hull is built from a list of measured and predicted phases of these elements, in the same method. Most of those were relaxed by a learned potential and then loosely by DFT, which in a few left the potential's cell as it was.", "The energies of the metals with a U, and of O₂, F₂ and Cl₂, each have a shift that is fitted to measured formation enthalpies.", "The density takes Pu's mass number as 244.", "A label such as O1 counts that element's sites, in the structure's order.", "The formation energy is relative to fcc Ca, fcc Cu, Pu's fitted energy and O₂'s fitted energy.", "Our list of phases has no other structure of this formula, so none was compared.", "The moments on plutonium are the spins alone, without the orbital moment, which opposes the spin and is usually as large or larger. The real moments on plutonium, and their order, may be quite different, or they may vanish.", "Plutonium has no stable isotope, so this crystal is radioactive.", "Its gap is called direct or indirect in the zone of the magnetic cell, which is twice as large as the crystal's primitive cell and folds its bands.", "The formation energy isn't corrected for spin–orbit coupling.", "r²SCAN+U can choose the wrong magnetic order, or give one to a crystal that really has none."], "caution": "Some of these results are doubtful; see the notes after them.", "structure": {"cell": {"a": 6.659, "b": 6.785, "c": 6.989}, "sites": [["Ca", "2a", 0, 0, 0], ["Cu", "2d", 0, 0, 0.5], ["Pu", "4l", 0, 0.5, 0.2553], ["O", "4i", 0, 0.3203, 0], ["O", "4j", 0, 0.2914, 0.5], ["O", "8o", 0.2176, 0, 0.264]], "relaxed_in": "r²SCAN+U (U = 1 eV on Pu)", "before_relaxation": {"source": "a calculated one from the Alexandria database", "space_group": "Cmmm", "cell": {"a": 6.762, "b": 7.017, "c": 6.906}, "sites": [["Ca", "2a", 0, 0, 0], ["Cu", "2d", 0, 0, 0.5], ["Pu", "4l", 0, 0.5, 0.2558], ["O", "4i", 0, 0.3225, 0], ["O", "4j", 0, 0.3098, 0.5], ["O", "8o", 0.216, 0, 0.2659]]}}, "values": {"formation_energy_eV_per_atom": -2.399, "energy_above_hull_meV_per_atom": 176, "band_gap_eV": 0.99, "gap_is_direct": false, "least_direct_gap_eV": 1.03, "density_g_per_cm3": 7.57, "volume_Å3_per_atom": 13.16, "magnetic_order": "antiferromagnetic", "kind_of_order_is_decided_in_this_method": true, "net_moment_μB_per_formula_unit": 0.0, "band_gap_with_spin_orbit_eV": 0.92, "dimensions_of_bonding": 3, "is_polar": false, "nearest_neighbours_Å": {"Pu–O": 1.88, "Cu–O": 1.98, "Ca–O": 2.17}, "neighbours": {"Ca": "6 O (2 at 2.17 and 4 at 2.35 Å) [CaO₆ octahedron, angles 76 to 104°]", "Cu": "6 O (2 at 1.98 and 4 at 2.20 Å) [CuO₆ octahedron, uneven bonds, angles 83 to 97°]", "Pu": "6 O (2 at 1.88, 2 at 2.16 and 2 at 2.22 Å, the nearest two 176° apart) [PuO₆ octahedron, uneven bonds, angles 69 to 106°]", "O1": "2 Pu at 2.16 Å and 1 Ca at 2.17 Å", "O2": "1 Cu at 1.98 Å and 2 Pu at 2.22 Å", "O3": "1 Pu at 1.88 Å, 1 Cu at 2.20 Å and 1 Ca at 2.35 Å"}, "shortest_distances_of_other_pairs_Å": {"Pu–Pu": 3.42, "Ca–Cu": 3.49, "Cu–Pu": 3.74, "Ca–Pu": 3.78}, "lowest_mixture_of_other_formulas": [{"formula": "CaPu3O8", "space_group": "P2/m", "share_of_atoms": 0.5, "formation_energy_eV_per_atom": -3.322, "structure_is_by_analogy": true}, {"formula": "CaCu2O4", "space_group": "I4_1/a", "share_of_atoms": 0.292, "formation_energy_eV_per_atom": -1.586, "structure_is_from": "the Materials Project"}, {"formula": "PuO2", "space_group": "Fm-3m", "share_of_atoms": 0.125, "formation_energy_eV_per_atom": -3.613, "structure_is_from": "the Materials Project"}, {"formula": "O2", "share_of_atoms": 0.083}], "energy_above_that_mixture_meV_per_atom": 176}, "notes_on_the_results": {"notes": ["Through its 6 O, Ca shares edges with 2 Cu, and corners with 8 Pu. Through its 6 O, Cu shares edges with 2 Ca, and corners with 8 Pu. Through its 6 O, Pu shares edges with 2 Pu, and corners with 4 Ca and 4 Cu.", "An order of the f orbitals strains the crystal by up to 1.0% and shifts atoms by up to 0.09 Å, which is averaged out in the structure that is given.", "Occupations of the f shells' natural orbitals, out of 1 for each spin, with U = 1 eV on Pu: Pu, majority 0.99, 0.96, 0.60, 0.34, 0.33, 0.24, 0.17 and minority 0.42, 0.24, 0.21, 0.15, 0.11, 0.07, 0.01. These 5f orbitals are found without spin–orbit coupling, which would mix them, so the real states are combinations of them.", "The electrons with a U may settle in several states, and this is the lowest that a search found in this cell. The orbitals with a U have less symmetry than the starting structure, and the atoms were free to follow.", "The crystal has moments on Cu, which has no U, and in our tests on such compounds the gap in r²SCAN+U was typically a third of HSE06's."]}, "run_times": {"relaxation_and_ground_state": ["The learned potential PET-OMat, first guess at the structure, which DFT may not use (12 atoms): 9 s on 4 vCPUs (Intel Xeon).", "r²SCAN+U single point, 15 runs: from 46 s (12 atoms, 108 k-points, light settings) to 3.0 min (12 atoms, 72 k-points, spin-polarised) on 4 vCPUs (Intel Xeon), summing to 18 min.", "r²SCAN+U single point, 16 runs (spin-polarised): from 23 s (24 atoms, 54 k-points, light settings) to 71 s (12 atoms, 72 k-points) on 16 vCPUs, summing to 10 min.", "r²SCAN+U search for the lowest filling of the orbitals, 3 runs (spin-polarised, light settings): from 30 s to 2.9 min (both of those: 12 atoms, 3×3×3 k-mesh) on 4 vCPUs (Intel Xeon), summing to 4.2 min.", "r²SCAN+U relaxation, 7 runs (spin-polarised): from 46 s (12 atoms, 108 k-points, 5 steps) to 5.5 min (12 atoms, 256 k-points, 12 steps) on 16 vCPUs (Intel Xeon), summing to 15 min.", "r²SCAN+U single point with band energies, 3 runs (24 atoms, spin-polarised): from 26 s (36 k-points, bands at 16 k-points) to 2.1 min (128 k-points, bands at 134 k-points) on 16 vCPUs (Intel Xeon), summing to 4.1 min.", "r²SCAN+U+SOC single point with band energies (24 atoms, 36 k-points, bands at 16 k-points): 4.8 min on 16 vCPUs (Intel Xeon).", "Together these used 11 vCPU-hours."]}}